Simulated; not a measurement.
{"formula": "Y4BiSe2", "space_group": "Cmcm", "property": "electric field gradients and quadrupole couplings", "method": {"name": "r²SCAN+rVV10", "program": "dft", "known_error": "In our tests on 74 crystals, 83 quadrupole couplings of various elements lay typically 10% from the measured ones, and within 25% four times in five, though small ones can be far off."}, "notes": ["The gradients are for atoms at rest. Vzz is the tensor's principal value of largest size. A coupling is the size of eQVzz/h, for the isotope's tabulated quadrupole moment Q (Stone, IAEA, INDC(NDS)-0833, 2021, and for Bi arXiv:2503.19488). A site's number counts its element's sites in the structure's order. The gradients are calculated with harder PAW data than usual, which can change the gradients at elements other than Bi by about a tenth.", "Spin–orbit coupling is left out, which can move the gradients at and beside Bi. In our tests it moved some heavy elements' by next to nothing, and Bi's in Bi₂Se₃ by over half."], "caution": "Some of these results are doubtful; see the notes after them.", "values": {"sites": {"Y1": {"Vzz_1e21_V_per_m2": 6.08, "asymmetry": 0.11}, "Y2": {"Vzz_1e21_V_per_m2": 2.71, "asymmetry": 0.41}, "Y3": {"Vzz_1e21_V_per_m2": -4.43, "asymmetry": 0.04}, "Bi": {"Vzz_1e21_V_per_m2": -31.6, "asymmetry": 0.91, "Vzz_axis": "along a", "isotope": "209Bi", "quadrupole_coupling_size_MHz": 322, "highest_NQR_line_MHz": 49.9}, "Se": {"Vzz_1e21_V_per_m2": -3.25, "asymmetry": 0.64}}}, "structure": {"cell": {"a": 4.153, "b": 13.24, "c": 13.691}, "sites": [["Y", "4a", 0, 0, 0], ["Y", "4c", 0, 0.433, 0.25], ["Y", "8f", 0, 0.2672, 0.6195], ["Bi", "4c", 0, 0.1073, 0.25], ["Se", "8f", 0, 0.366, 0.0592]], "relaxed_in": "r²SCAN+rVV10", "starting_structure": "a calculated one from the Alexandria database"}, "ground_state": {"method": "r²SCAN+rVV10", "program": "dft", "energy_above_hull_meV_per_atom": 21, "magnetic_order": "none"}, "notes_on_the_results": {"notes": ["By Löwdin's projections, Bi's p orbital along the axis of Vzz holds 1.33 electrons, and the two across it 1.28 each on average. These counts move charge from anions to cations, so they compare only between sites with like neighbours, and to about 0.03 electron. In our tests an imbalance of under 0.2 electron followed the gradient poorly.", "At Y1, Y2, Y3 and Se, a coarser mesh of k-points may change the gradient by up to a quarter, or by 0.04 × 10²¹ V/m² where it is small.", "Where the asymmetry is near 1, Vzz's sign and axis say little."]}, "run_times": {"this_property": ["r²SCAN+rVV10 single point with electric field gradients, 2 runs (14 atoms, 800 eV cutoff): 43 s (240 k-points) and 55 s (576 k-points) on 16 vCPUs (AMD EPYC).", "r²SCAN+rVV10 single point (14 atoms, 240 k-points): 16 s on 16 vCPUs (AMD EPYC).", "Together these used 30 vCPU-minutes."]}}